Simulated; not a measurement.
{"series": "acac* + NH3* → Hacac* + NH2* (Hacac is acetylacetone (enol), C5H8O2) (acac is acetylacetonate, C5H7O2), on the clean faces of conductors", "what_changes": "the face", "about": "These values are gathered from the members' own records, and the series may have further members that aren't given here. A pair of members is compared in the methods that have both. The methods disagree on it if two put it in opposite orders, each by more than any stated margin, and it's otherwise too close to tell if one is within that margin. Signs are counted likewise. A percentage is null where the mean size is within the margin. Agreement between methods doesn't show that they're right.", "quantities": [{"quantity": "the reaction's energy, in eV", "methods_and_checks": ["Plane-wave PAW DFT. rev-vdW-DF2 made the structures and vibrations, from starts that learned potentials proposed, and r²SCAN+rVV10, optB88-vdW and RPBE are single points on those structures. optB88-vdW is close kin to rev-vdW-DF2, so their agreement shows little, and RPBE has no dispersion, so it binds large fragments too weakly. A star marks what is adsorbed. Each fragment is alone in its cell on a clean face, where a film that grows is crowded and rough. Energies are electronic, with no zero-point energy unless they say so. Against 9 binding energies of H, O and small molecules on Ru, Rh and Ir, derived from measurements, the mean absolute error was 0.33 eV (29% of the mean size) in rev-vdW-DF2, 0.49 (43%) in r²SCAN+rVV10, 0.33 (29%) in optB88-vdW and 0.29 (25%) in RPBE. In rev-vdW-DF2, all of them were too strong. RPBE's error is mostly that of NH₃ and two alkanes, which it binds too weakly or not at all. In rev-vdW-DF2, 7 differences between them of over 0.2 eV (0.61 on average) were 25% off, and 100% had the right sign. So rev-vdW-DF2 missed our pass mark (0.2 eV and 25%, with differences under 50% off and 85% right in sign). Trends between faces are barely tested. No measured case had a halogen, a precursor or a large ligand, or was on Mo or a compound."], "members": [{"member": "Co(0001)", "rev-vdW-DF2": 0.62, "r²SCAN+rVV10": 0.78, "optB88-vdW": 0.64, "RPBE": 0.73}, {"member": "Cu(111)", "rev-vdW-DF2": 0.45, "r²SCAN+rVV10": 0.64, "optB88-vdW": 0.48, "RPBE": 0.3}, {"member": "Ir(100)", "rev-vdW-DF2": -0.23, "r²SCAN+rVV10": -0.27, "optB88-vdW": -0.19, "RPBE": -0.02}, {"member": "Ir(111)", "rev-vdW-DF2": 0.41, "r²SCAN+rVV10": 0.37, "optB88-vdW": 0.45, "RPBE": 0.58}, {"member": "Ir(211)", "rev-vdW-DF2": -0.02, "r²SCAN+rVV10": -0.05, "optB88-vdW": 0.01, "RPBE": 0.14}, {"member": "Mo(110)", "rev-vdW-DF2": 0.41, "r²SCAN+rVV10": 0.38, "optB88-vdW": 0.54, "RPBE": 0.61}, {"member": "Mo(111)", "rev-vdW-DF2": 0.4, "r²SCAN+rVV10": 0.37, "optB88-vdW": 0.4, "RPBE": 0.52}, {"member": "Mo(321)", "rev-vdW-DF2": -0.03, "r²SCAN+rVV10": -0.1, "optB88-vdW": -0.08, "RPBE": -0.22}, {"member": "Ni(111)", "rev-vdW-DF2": 0.49, "r²SCAN+rVV10": 0.65, "optB88-vdW": 0.51, "RPBE": 0.5}, {"member": "Pt(111)", "rev-vdW-DF2": 0.27, "r²SCAN+rVV10": 0.26, "optB88-vdW": 0.31, "RPBE": 0.45}, {"member": "Rh(100)", "rev-vdW-DF2": -0.2, "r²SCAN+rVV10": -0.24, "optB88-vdW": -0.16, "RPBE": 0.02}, {"member": "Rh(111)", "rev-vdW-DF2": 0.24, "r²SCAN+rVV10": 0.23, "optB88-vdW": 0.29, "RPBE": 0.36}, {"member": "Rh(211)", "rev-vdW-DF2": -0.1, "r²SCAN+rVV10": -0.09, "optB88-vdW": -0.04, "RPBE": -0.02}, {"member": "Ru(0001)", "rev-vdW-DF2": 0.41, "r²SCAN+rVV10": 0.44, "optB88-vdW": 0.43, "RPBE": 0.47}, {"member": "Ru(10-11)", "rev-vdW-DF2": 0.4, "r²SCAN+rVV10": 0.46, "optB88-vdW": 0.37, "RPBE": 0.45}, {"member": "Ru(10-15)", "rev-vdW-DF2": 0.04, "r²SCAN+rVV10": 0.02, "optB88-vdW": 0.06, "RPBE": 0.14}], "agreement": {"margin": 0.05, "all methods but RPBE": {"on_each_member's_sign": {"agree": 12, "disagree": 0, "too_close_to_tell": 4}, "on_each_pair's_order": {"agree": 97, "disagree": 4, "too_close_to_tell": 19}}, "all methods": {"on_each_member's_sign": {"agree": 10, "disagree": 0, "too_close_to_tell": 6}, "on_each_pair's_order": {"agree": 84, "disagree": 17, "too_close_to_tell": 19}}, "r²SCAN+rVV10 against rev-vdW-DF2": {"on_each_member's_sign": {"agree": 13, "disagree": 0, "too_close_to_tell": 3}, "on_each_pair's_order": {"agree": 99, "disagree": 0, "too_close_to_tell": 21}, "mean_difference": 0.0181, "mean_absolute_difference_as_percent_of_the_mean_size": 19.7, "mean_absolute_difference_in_changes_between_members_as_percent_of_their_mean_size": 27.7}, "optB88-vdW against rev-vdW-DF2": {"on_each_member's_sign": {"agree": 12, "disagree": 0, "too_close_to_tell": 4}, "on_each_pair's_order": {"agree": 97, "disagree": 0, "too_close_to_tell": 23}, "mean_difference": 0.0288, "mean_absolute_difference_as_percent_of_the_mean_size": 13.1, "mean_absolute_difference_in_changes_between_members_as_percent_of_their_mean_size": 13.2}, "RPBE against rev-vdW-DF2": {"on_each_member's_sign": {"agree": 10, "disagree": 0, "too_close_to_tell": 6}, "on_each_pair's_order": {"agree": 85, "disagree": 7, "too_close_to_tell": 28}, "mean_difference": 0.0906, "mean_absolute_difference_as_percent_of_the_mean_size": 45.1, "mean_absolute_difference_in_changes_between_members_as_percent_of_their_mean_size": 41.2}}}, {"quantity": "the barrier, as the rise from the reactants to the highest of them, the top and the products, in eV", "methods_and_checks": ["Plane-wave PAW DFT. rev-vdW-DF2 made the structures and vibrations, from starts that learned potentials proposed, and r²SCAN+rVV10, optB88-vdW and RPBE are single points on those structures. optB88-vdW is close kin to rev-vdW-DF2, so their agreement shows little, and RPBE has no dispersion, so it binds large fragments too weakly. A star marks what is adsorbed. Each fragment is alone in its cell on a clean face, where a film that grows is crowded and rough. Energies are electronic, with no zero-point energy unless they say so. Against 15 barriers of small molecules on Ru, Rh, Ir and NiAl, derived from measurements (three are those of functionals that match molecular beams, one of them RPBE), the mean absolute error was 0.41 eV (46% of the mean size) in rev-vdW-DF2, 0.50 (55%) in r²SCAN+rVV10, 0.35 (39%) in optB88-vdW and 0.16 (18%) in RPBE. On average rev-vdW-DF2 put the 7 from the gas 0.56 eV (77%) too low, the 5 splittings on the surface 0.29 eV (31%) too low and the 3 recombinations 0.28 eV (22%) too high. In rev-vdW-DF2, 29 differences between them of over 0.2 eV (0.87 on average) were 58% off, and 86% had the right sign. So rev-vdW-DF2 missed our pass mark (0.2 eV and 25%, with differences under 50% off and 85% right in sign). RPBE met it. Trends between faces are barely tested. No measured case had a halogen, a precursor or a large ligand, or was on Mo or a silicide."], "members": [{"member": "Co(0001)", "rev-vdW-DF2": 1.02, "r²SCAN+rVV10": 1.3, "optB88-vdW": 1.07, "RPBE": 1.25}, {"member": "Cu(111)", "note": "The minimum just before the top, with the reactants side by side, lies 0.14 eV below them apart, so the barrier from there is that much higher.", "rev-vdW-DF2": 0.81, "r²SCAN+rVV10": 0.97, "optB88-vdW": 0.82, "RPBE": 0.74}, {"member": "Ir(100)", "rev-vdW-DF2": 0.98, "r²SCAN+rVV10": 1.01, "optB88-vdW": 0.97, "RPBE": 1.09}, {"member": "Ir(111)", "rev-vdW-DF2": 1.02, "r²SCAN+rVV10": 1.02, "optB88-vdW": 1.04, "RPBE": 1.31}, {"member": "Ir(211)", "rev-vdW-DF2": 1.06, "r²SCAN+rVV10": 1.14, "optB88-vdW": 1.01, "RPBE": 1.14}, {"member": "Mo(110)", "rev-vdW-DF2": 1.08, "r²SCAN+rVV10": 1.07, "optB88-vdW": 1.13, "RPBE": 1.28}, {"member": "Mo(111)", "rev-vdW-DF2": 1.11, "r²SCAN+rVV10": 1.13, "optB88-vdW": 1.09, "RPBE": 1.21}, {"member": "Mo(321)", "rev-vdW-DF2": 0.89, "r²SCAN+rVV10": 0.88, "optB88-vdW": 0.89, "RPBE": 1.07}, {"member": "Ni(111)", "rev-vdW-DF2": 0.98, "r²SCAN+rVV10": 0.98, "optB88-vdW": 1.01, "RPBE": 1.08}, {"member": "Pt(111)", "rev-vdW-DF2": 1.0, "r²SCAN+rVV10": 1.07, "optB88-vdW": 0.97, "RPBE": 1.15}, {"member": "Rh(100)", "rev-vdW-DF2": 0.72, "r²SCAN+rVV10": 0.73, "optB88-vdW": 0.74, "RPBE": 0.89}, {"member": "Rh(111)", "rev-vdW-DF2": 0.91, "r²SCAN+rVV10": 0.92, "optB88-vdW": 0.9, "RPBE": 0.97}, {"member": "Rh(211)", "note": "The minimum just before the top, with the reactants side by side, lies 0.15 eV below them apart, so the barrier from there is that much higher.", "rev-vdW-DF2": 0.98, "r²SCAN+rVV10": 0.99, "optB88-vdW": 1.01, "RPBE": 1.06}, {"member": "Ru(0001)", "note": "The minimum just before the top, with the reactants side by side, lies 0.14 eV below them apart, so the barrier from there is that much higher.", "rev-vdW-DF2": 1.04, "r²SCAN+rVV10": 1.08, "optB88-vdW": 1.03, "RPBE": 1.14}, {"member": "Ru(10-11)", "rev-vdW-DF2": 1.2, "r²SCAN+rVV10": 1.29, "optB88-vdW": 1.1, "RPBE": 1.11}, {"member": "Ru(10-15)", "rev-vdW-DF2": 0.91, "r²SCAN+rVV10": 0.98, "optB88-vdW": 0.9, "RPBE": 0.86}], "agreement": {"margin": 0.05, "all methods but RPBE": {"on_each_member's_sign": {"agree": 16, "disagree": 0}, "on_each_pair's_order": {"agree": 66, "disagree": 4, "too_close_to_tell": 50}}, "all methods": {"on_each_member's_sign": {"agree": 16, "disagree": 0}, "on_each_pair's_order": {"agree": 52, "disagree": 16, "too_close_to_tell": 52}}, "r²SCAN+rVV10 against rev-vdW-DF2": {"on_each_member's_sign": {"agree": 16, "disagree": 0}, "on_each_pair's_order": {"agree": 75, "disagree": 3, "too_close_to_tell": 42}, "mean_difference": 0.0531, "mean_absolute_difference_as_percent_of_the_mean_size": 5.7, "mean_absolute_difference_in_changes_between_members_as_percent_of_their_mean_size": 57.6}, "optB88-vdW against rev-vdW-DF2": {"on_each_member's_sign": {"agree": 16, "disagree": 0}, "on_each_pair's_order": {"agree": 81, "disagree": 0, "too_close_to_tell": 39}, "mean_difference": -0.00188, "mean_absolute_difference_as_percent_of_the_mean_size": 2.9, "mean_absolute_difference_in_changes_between_members_as_percent_of_their_mean_size": 32.2}, "RPBE against rev-vdW-DF2": {"on_each_member's_sign": {"agree": 16, "disagree": 0}, "on_each_pair's_order": {"agree": 69, "disagree": 6, "too_close_to_tell": 45}, "mean_difference": 0.102, "mean_absolute_difference_as_percent_of_the_mean_size": 13.1, "mean_absolute_difference_in_changes_between_members_as_percent_of_their_mean_size": 91.5}}}]}